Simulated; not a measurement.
{"formula": "CeSn3", "space_group": "Pm-3m", "property": "relaxed structure and ground state", "method": {"name": "AM05", "program": "VASP 6.6.1", "in_general": "The crystal is relaxed with density functional theory in VASP, a plane-wave PAW code, using AM05, a GGA functional, with spin. DFT starts from a learned potential's guess (PET-MAD or PET-OMat) where that lies near the starting structure, and from the starting structure too where the guess goes far. A few collinear magnetic orders are tried wherever a moment survives, and the relaxation keeps the starting symmetry unless such an order lowers it. All this is at 0 K, for perfectly ordered crystals, without zero-point energy, spin–orbit coupling, a Hubbard U or long-range dispersion forces. VASP gives the energies, forces and stresses, and our own optimiser moves the atoms and the cell, with the stress corrected for the finite cutoff."}, "notes": ["Ce's 4f electrons are in the valence. Functionals often place such levels poorly, and we haven't tested AM05 on them."], "values": {"volume_Å3_per_atom": 24.9, "density_g_per_cm3": 8.27, "formation_energy_eV_per_atom": -0.591, "band_gap_eV": 0.0, "magnetic_order": "none"}, "structure": {"cell": {"a": 4.635}, "sites": [["Ce", "1a", 0, 0, 0], ["Sn", "3c", 0, 0.5, 0.5]], "relaxed_in": "AM05", "starting_structure": "a measured one from the Crystallography Open Database", "before_relaxation": {"space_group": "Pm-3m", "cell": {"a": 4.711}, "sites": [["Ce", "1a", 0, 0, 0], ["Sn", "3c", 0, 0.5, 0.5]]}}, "measured": ["Measured at an unlisted temperature: a = 4.711 Å (Wyckoff, The Structure of Crystals, supplement to the second edition, 1935; COD 5910151). Cells that old were often given in kX units, and so may be 0.2% too short. The relaxed volume is 4.8% smaller."], "notes_on_the_results": {"notes": ["Relaxed CeSn₃: space group Pm-3m, 4 atoms in the primitive cell, 24.90 Å³ per atom, 8.27 g/cm³", "Neighbours: Ce has 12 Sn at 3.28 Å [cuboctahedron]. Sn has 4 Ce at 3.28 Å and 8 Sn at 3.28 Å [cuboctahedron].", "Formation energy: −0.591 eV per atom, from fcc Ce (space group Fm-3m) and grey Sn (space group Fd-3m).", "Magnetism: no moments. Weak ones appear on a coarse mesh of k-points, but not on the finest.", "Band gap (AM05): none, so it is a metal. The density of states at the Fermi level, averaged over about 0.1 eV, is 1.34 per eV per atom."]}, "run_times": {"this_calculation": ["VASP, AM05 single point, 6 runs (light settings): from 14 s (4 atoms, 256 k-points) to 2.4 min (8 atoms, 128 k-points, spin-polarised) on 16 vCPUs (Intel Xeon), summing to 5.7 min.", "The learned potential PET-OMat, finite-difference Hessian to precondition DFT's relaxation, 4 runs (4 atoms): 7 to 9 s each on 4 vCPUs (AMD EPYC), summing to 32 s.", "VASP, AM05 relaxation, 4 runs (4 atoms, 3 steps): from 64 s (1,024 k-points) to 2.6 min (1,024 k-points, spin-polarised) on 16 vCPUs (Intel Xeon), summing to 7.1 min.", "VASP, AM05 single point with band energies (4 atoms, 500 k-points, bands at 55 k-points): 25 s on 16 vCPUs (Intel Xeon).", "Together these used 3.6 vCPU-hours."]}}